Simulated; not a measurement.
{"formula": "Y6RuRh5", "space_group": "Cmmm", "property": "surface energy and work function", "of": {"face": "(0 2 1)", "terminations": ["Rh, with Y at 0.42 Å, Rh at 0.83 Å, Y at 1.24 Å and Ru at 1.65 Å beneath it as cut", "Y, with Rh at 0.40 Å, Y at 0.80 Å, Rh at 1.23 Å, Y at 1.65 Å, Rh at 2.06 Å, Y at 2.47 Å and Ru at 2.88 Å beneath it as cut"]}, "method": {"name": "r²SCAN on a slab", "program": "dft", "known_error": "In our r²SCAN tests, work functions were 0.2 eV too low on average and up to 0.7 (37 faces of 16 crystals), and five elements' mean surface energies within 21% of measurement; compounds' are untested."}, "notes": ["The surface stress is rough: in our test on one face of a metal, it went from 0.8 to 1.9 N/m with the mesh and the thickness.", "The cut breaks 27.1 Y–Rh (2.95 to 2.97 Å), 14.6 Y–Y (3.40 to 3.44 Å), 12.5 Rh–Rh (3.41 to 3.42 Å), 2.1 Ru–Rh (3.41 Å) and 2.1 Y–Ru (2.94 Å) bonds per nm², for the two new faces together.", "The slab's two sides differ, so its energy and stress are their means, and any pair of numbers is in the order of the terminations.", "The slab is bare and stoichiometric. A learned potential (PET-OMat) chose its cut and starting positions, from which r²SCAN relaxed it, with its middle held. A reconstruction may have been missed, and no other thickness was tried."], "values": {"mean_surface_energy_J_per_m2": 1.6, "work_function_eV": [3.4, 2.89], "mean_tensile_surface_stress_averaged_over_directions_N_per_m": 1.6, "outer_atoms_move_out_from_slab_middle_A": [{"Rh": -0.44}, {"Y": -0.12}]}, "structure": {"cell": {"a": 4.823, "b": 14.459, "c": 6.83}, "sites": [["Y", "4k", 0, 0, 0.2485], ["Y", "8n", 0, 0.3341, 0.2492], ["Ru", "2b", 0.5, 0, 0], ["Rh", "2c", 0.5, 0, 0.5], ["Rh", "4i", 0, 0.1666, 0], ["Rh", "4j", 0, 0.1674, 0.5]], "relaxed_in": "r²SCAN", "starting_structure": "a calculated one from the Alexandria database", "slab": {"atoms": 36, "thickness_A": 14.9, "surface_cell": {"a": 4.82, "b": 10.23, "gamma": 103.6}}}, "ground_state": {"method": "r²SCAN", "program": "dft", "energy_above_hull_meV_per_atom": 0, "magnetic_order": "none"}, "notes_on_the_results": {"notes": ["Another cut of this face gives 1.6 J/m², as the mean of its two sides.", "Another cut of this face gives 1.63 J/m²."]}, "run_times": {"this_property": ["The learned potential PET-OMat, first guess at the structure, which DFT may not use (12 atoms): 7 s on 4 vCPUs (AMD EPYC).", "The learned potential PET-OMat, screening and relaxations of candidate slabs, 3 runs (at most 112 atoms): from 20 s (1 face) to 3.3 min (14 faces) on 16 vCPUs (AMD EPYC), summing to 4.5 min.", "r²SCAN relaxation in a fixed cell, 5 runs (cell with vacuum): from 41 s (24 atoms, 48 k-points, 5 steps) to 5.2 min (72 atoms, 16 k-points, 5 steps) on 16 vCPUs, summing to 14 min.", "r²SCAN single point, 9 runs: from 19 s (12 atoms, 864 k-points) to 8.8 min (72 atoms, 36 k-points, cell with vacuum) on 16 vCPUs, summing to 22 min.", "Together these used 11 vCPU-hours.", "These runs were for 5 cuts of its faces together."]}}